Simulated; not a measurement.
{"formula": "BaTaV2O8", "space_group": "P1", "property": "magnetic ordering temperature, exchange couplings and magnons", "method": {"name": "r²SCAN linear response, with a classical Monte Carlo", "program": "The DFT code and UppASD 6.0.2"}, "notes": ["These values belong to the calculated collinear order, which may well not be the real one, and another order would have others.", "The spins are turned slightly, with all the electrons free to relax, and the energy is mapped on E = −Σ J e·e over pairs of unit vectors, so a positive J favours parallel spins.", "The response leaves out the U with which the crystal was relaxed.", "The Curie–Weiss temperature is much rougher than an ordering temperature, and can have the wrong sign where couplings compete.", "A coupling's neighbours are the number of such pairs that an atom of its first site has, on average.", "With the same couplings, quantum spins S would have mean-field and Curie–Weiss temperatures (S + 1)/S times as large as these classical ones.", "An element's sites are numbered as they come in the structure.", "The values leave out spin–orbit coupling.", "The remaining notes are on the crystal's structure and ground state.", "r²SCAN+U can choose the wrong magnetic order, or give one to a crystal that really has none.", "A U can give moments to a compound with one d electron that really has none, as it does the metal SrVO₃, and VO₂, whose ions really pair.", "With a U, an order of the d orbitals can distort a crystal far more than it really does."], "caution": "Some of these results are doubtful; see the notes after them.", "values": {"neel_temperature_K": 24, "mean_field_temperature_K": 65, "curie_weiss_temperature_K": -40, "model_keeps_the_order": true, "magnon_bandwidth_meV": null, "mean_spins_with_what_they_induce_μB": {"V1": 0.92}, "chief_couplings": [{"pair": "V1–V1", "distance_Å": 5.54, "neighbours": 2, "spins": "opposed", "J_meV": -7.46}, {"pair": "V1–V1", "distance_Å": 5.61, "neighbours": 2, "spins": "opposed", "J_meV": 0.75}, {"pair": "V1–V1", "distance_Å": 5.64, "neighbours": 2, "spins": "parallel", "J_meV": 1.51}, {"pair": "V1–V1", "distance_Å": 7.21, "neighbours": 2, "spins": "parallel", "J_meV": -0.07}]}, "structure": {"cell": {"a": 5.544, "b": 5.61, "c": 7.212, "alpha": 89.59, "beta": 89.69, "gamma": 60.72}, "sites": [["Ba", "1a", 0, 0, 0], ["Ta", "1a", 0.9936, 0.9808, 0.4941], ["V", "1a", 0.3281, 0.3193, 0.2486], ["V", "1a", 0.6627, 0.6399, 0.7483], ["O", "1a", 0.1577, 0.1375, 0.3424], ["O", "1a", 0.1598, 0.6586, 0.3387], ["O", "1a", 0.3214, 0.8174, 0.6763], ["O", "1a", 0.3298, 0.278, 0.0215], ["O", "1a", 0.6605, 0.6214, 0.9756], ["O", "1a", 0.6774, 0.123, 0.3401], ["O", "1a", 0.8305, 0.303, 0.6701], ["O", "1a", 0.8384, 0.8119, 0.6832]], "relaxed_in": "r²SCAN+U (U = 1 eV on V)", "starting_structure": "a calculated one from the Alexandria database"}, "ground_state": {"method": "r²SCAN+U", "program": "dft", "energy_above_hull_meV_per_atom": 70, "magnetic_order": "antiferromagnetic", "kind_of_order_is_decided_in_this_method": false}, "notes_on_the_results": {"notes": ["In this calculation it is an insulator, with a gap of 0.29 eV. That is judged on a k-mesh, between whose points so narrow a gap may close.", "All of one atom's couplings add up to: V1 +16.6 meV. In such a sum each counts as positive where it favours this order. The model fades them out between 7 and 14 Å, and each sum is of the faded ones, though the chief couplings are given whole. In the model, parallel spins lie 13 meV per spin above this order, with the structure held.", "Cooled in UppASD, the model ends in another collinear order, 0.16 meV per spin below this order. That gain is only 1.9% of the cooled state's energy. In that state the V1–V1 pairs at 7.21 Å that are parallel in this order have a mean cosine of −1.00, and the V1–V1 pairs at 9.07 Å that are opposed in this order have a mean cosine of +1.00. It differs only in how its layers are stacked, so it counts as the same. But the DFT code, with all the couplings that its k-mesh gives and none faded out, warned that the order is unstable. So it is doubtful that the order holds, though the model keeps it.", "In one direction its order has next to no stiffness, since its layers or chains are hardly coupled or since couplings cancel, and a lone layer or chain of such spins never quite orders. So the Monte Carlo's figure is only an estimate: the temperature at which the order spreads across the finite sample that was simulated, or across one of its layers. Whether and where the real crystal orders would depend on its anisotropy and on quantum fluctuations, which are left out.", "Since this order isn't stable in the model, it has no magnons.", "The response is on a k-mesh of 72 points, with a smearing of 0.05 eV.", "The model couldn't be checked against the crystal's own energy with parallel spins.", "The remaining notes are on the crystal's structure and ground state.", "The crystal's relaxation began in space group P-3m1 with 12 atoms in the primitive cell, and didn't keep that symmetry.", "Against the structure on which the magnetic orders were first compared, the lowest one's relaxation strains the crystal by up to 1.3% and shifts atoms by up to 0.20 Å."]}, "run_times": {"this_property": ["r²SCAN single point (24 atoms, 40 k-points, spin-polarised, light settings): 25 s on 16 vCPUs (AMD EPYC).", "r²SCAN single point with exchange couplings (24 atoms, 72 k-points, spin-polarised): 8.0 min on 16 vCPUs (Intel Xeon).", "UppASD, classical Heisenberg Monte Carlo temperature scan with the model's ground state (2 spins and 56 couplings per cell, supercells of some thousands of spins): 2.1 min on 2 vCPUs (AMD EPYC).", "Together these used 2.3 vCPU-hours."]}}